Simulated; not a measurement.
{"formula": "Pd3VSe4", "space_group": "P-43m", "property": "magnetic ordering temperature, exchange couplings and magnons", "method": {"name": "r²SCAN linear response, with a classical Monte Carlo", "program": "The DFT code and UppASD 6.0.2"}, "notes": ["The spins are turned slightly, with all the electrons free to relax, and the energy is mapped on E = −Σ J e·e over pairs of unit vectors, so a positive J favours parallel spins.", "The Curie–Weiss temperature is much rougher than an ordering temperature, and can have the wrong sign where couplings compete.", "A coupling's neighbours are the number of such pairs that an atom of its first site has, on average.", "The remaining notes are on the crystal's structure and ground state.", "Without a U, r²SCAN+rVV10 can turn an insulating sulfide or selenide with moments into a metal, as r²SCAN did GaV₄S₈ in our tests, though most such metals had no gap in HSE06 either."], "caution": "Some of these results are doubtful; see the notes after them.", "values": {"curie_temperature_K": 64, "mean_field_temperature_K": 75, "curie_weiss_temperature_K": 75, "model_keeps_the_order": true, "magnon_bandwidth_meV": 54, "spin_wave_stiffness_meV_Å2": 425, "exchange_stiffness_pJ_per_m": 0.79, "mean_spins_with_what_they_induce_μB": {"V": 0.89}, "chief_couplings": [{"pair": "V–V", "distance_Å": 5.78, "neighbours": 6, "J_meV": 1.52}, {"pair": "V–V", "distance_Å": 8.18, "neighbours": 12, "J_meV": 0.53}, {"pair": "V–V", "distance_Å": 10.01, "neighbours": 8, "J_meV": 0.2}, {"pair": "V–V", "distance_Å": 11.56, "neighbours": 6, "J_meV": 0.18}, {"pair": "V–V", "distance_Å": 12.93, "neighbours": 24, "J_meV": 0.07}]}, "structure": {"cell": {"a": 5.781}, "sites": [["Pd", "3c", 0, 0.5, 0.5], ["V", "1b", 0.5, 0.5, 0.5], ["Se", "4e", 0.2635, 0.2635, 0.2635]], "relaxed_in": "r²SCAN+rVV10", "starting_structure": "a calculated one from the Alexandria database"}, "ground_state": {"method": "r²SCAN+rVV10", "program": "dft", "energy_above_hull_meV_per_atom": 149, "magnetic_order": "ferromagnetic"}, "notes_on_the_results": {"notes": ["In this calculation it is a metal. The moment on Pd (0.12 μB) counts as induced, and not as a spin. Induced moments are by Hirshfeld's partitioning.", "All of one atom's couplings add up to: V +19.3 meV. The model fades them out between 12 and 24 Å, and each sum is of the faded ones, though the chief couplings are given whole.", "In the model this order is stable against every small turn, so no spiral, canting or other order lies lower.", "Moments this small change their size as they turn, which the model leaves out, so the temperatures may be wrong by a factor of two or more.", "The magnons are from linear spin-wave theory without anisotropy. The higher magnons would be broadened by the electrons' spin flips. The model holds these small moments at a fixed size, so its magnons may be far off.", "The response is on a k-mesh of 500 points, with a smearing of 0.1 eV.", "A metal's distant couplings converge slowly. In our test on 142 metals of up to 16 atoms, by the force theorem, a k-mesh 1.5 times as fine, with the couplings faded out by 36 Å, changed the mean-field temperature by a median 1%. It changed those stiffnesses and magnon speeds that we would give as values by a median 3%, and one in ten by over 14%, and it reversed the order's stability against small turns in 9 of the metals.", "The remaining notes are on the crystal's structure and ground state.", "DFT often gives a metal weak moments that the real one lacks, so this one's may not be real."]}, "run_times": {"this_property": ["r²SCAN single point (8 atoms, 5×5×5 k-mesh, spin-polarised, light settings): 11 s on 4 vCPUs (AMD EPYC).", "r²SCAN single point with exchange couplings (8 atoms, 500 k-points, spin-polarised): 12 min on 8 vCPUs (Intel Xeon).", "UppASD, classical Heisenberg Monte Carlo temperature scan with the model's ground state and spin waves (1 spin and 152 couplings per cell, supercells of some thousands of spins): 2.7 min on 2 vCPUs (AMD EPYC).", "Together these used 1.7 vCPU-hours."]}}